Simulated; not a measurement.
{"formula": "SiC", "space_group": "P4_2/mnm", "property": "relaxed structure and formation energy", "method": {"name": "r²SCAN", "program": "dft", "known_error": "On alloys and other crystals with few anions or none in our tests, it missed measured formation enthalpies by 0.05 eV per atom and volumes by 1.5% on average. Its competing phases and elements may have used any of our builds. Put on one zero, their energies agreed within 0.13 meV per atom in nine of ten, but about one magnetic run in fifty ended in another state."}, "notes": ["A learned potential took the relaxation's first steps, and DFT finished it. No distortion of lower symmetry was looked for, except any that an order of spins or orbitals brings, so the crystal may be unstable against one.", "The hull is built from a list of measured and predicted phases of these elements, in the same method. Most of those were relaxed by a learned potential and then loosely by DFT, which in a few left the potential's cell as it was.", "The formation energy is relative to diamond Si and graphite.", "The list of phases keeps few compounds that are far from stable, so others may well be bound, and the lowest mixture would then be lower.", "The gap in r²SCAN is typically 20 to 30% too narrow, by our tests."], "values": {"formation_energy_eV_per_atom": -0.216, "energy_above_hull_meV_per_atom": 84, "cohesive_energy_eV_per_atom": 6.36, "band_gap_eV": 2.44, "gap_is_direct": false, "least_direct_gap_eV": 3.29, "density_g_per_cm3": 3.09, "volume_Å3_per_atom": 10.76, "magnetic_order": "none", "dimensions_of_bonding": 3, "is_polar": false, "nearest_neighbours_Å": {"Si–C": 1.86}, "neighbours": {"Si": "4 C (2 at 1.86 and 2 at 1.91 Å) [SiC₄ tetrahedron, angles 93 to 113°]", "C": "4 Si (2 at 1.86 and 2 at 1.91 Å)"}, "shortest_distances_of_other_pairs_Å": {"Si–Si": 2.62}, "lowest_mixture_of_other_formulas": [{"formula": "C", "share_of_atoms": 0.5}, {"formula": "Si", "share_of_atoms": 0.5}], "energy_above_that_mixture_meV_per_atom": -216}, "measured": ["Measured on SiC (phase not stated): band gap 3.23 eV (one of several polytypes).", "Measured on SiC (6H, P63mc): band gap 2.86 eV (298 K, indirect).", "Measured on SiC (6H, P63mc): band gap 3.02 eV.", "Measured on SiC (3C, F-43m): cohesive energy 1239.9 kJ/mol (298 K, enthalpy of atomisation from thermochemical data).", "Measured on SiC (zinc blende, F-43m): cohesive energy 1185 kJ/mol.", "Measured on SiC (phase not stated): cohesive energy 283 kcal/mol (heat of vaporization).", "Measured on SiC (6H, P63mc): density 3.217 g/cm³ (X-ray).", "Measured on SiC (phase not stated): density 3.21 g/cm³ (pore-free).", "Measured on SiC (4-layer polytype, P63mc): density 3.21 g/cm³ (ceramic, sintered, mixed 4H/6H, powder with 0.6 wt% O).", "Measured on SiC (cubic, beta, F-43m): formation enthalpy -65.3 kJ/mol, or -0.338 eV/atom (298.15 K).", "Measured on SiC (β, cubic, F-43m): formation enthalpy -65 kJ/mol (298 K).", "Measured on SiC (phase not stated): formation enthalpy -65.3 kJ/mol, or -0.338 eV/atom (298 K).", "Measured on SiC (cubic, F-43m): smallest direct gap 6.0 eV (300 K).", "Measured on SiC (3C, F-43m): smallest direct gap 6.0 eV (298 K).", "Measured on SiC (R3m): volume 10.36 Å³/atom (diffraction).", "Measured on SiC (R3m): volume 10.33 Å³/atom (diffraction)."], "structure": {"cell": {"a": 5.289, "c": 3.077}, "sites": [["Si", "4f", 0.1753, 0.1753, 0], ["C", "4g", 0.185, 0.815, 0]], "relaxed_in": "r²SCAN", "before_relaxation": {"source": "a calculated one from the Alexandria database", "space_group": "P4_2/mnm", "cell": {"a": 5.322, "c": 3.093}, "sites": [["Si", "4f", 0.1756, 0.1756, 0], ["C", "4g", 0.1846, 0.8154, 0]]}}, "notes_on_the_results": {"notes": ["Through its 4 C, Si shares an edge with 1 Si, and corners with 10 Si (Si–C–Si 112 to 114°).", "The crystal lies 84 meV per atom above another structure of this formula, a measured one (COD 9010158) in space group P6_3mc. That structure has a formation energy of −0.300 eV per atom and 10.3 Å³ per atom, and is listed with 12 atoms in its primitive cell. On its own mesh of k-points, that structure's gap is 2.4 eV in r²SCAN.", "No moments survive from a start with parallel spins.", "The band gap is indirect, from a point near k = (0.07, 0.07, 0) to a point near k = (0, 0, 0.33). The least direct gap lies at a point near k = (0.05, 0.05, 0). Here k is in the reciprocal axes of the conventional cell."]}, "run_times": {"relaxation_and_ground_state": ["The learned potential PET-MAD, first guess at the structure, which DFT may not use (8 atoms): 10 s on 4 vCPUs (AMD EPYC).", "r²SCAN single point, 2 runs (8 atoms): 5 s (90 k-points, spin-polarised) and 5 s (400 k-points) on 4 vCPUs (Intel Xeon).", "r²SCAN relaxation (8 atoms, 90 k-points, 6 steps): 6 s on 4 vCPUs (Intel Xeon).", "r²SCAN single point with band energies, 4 runs (8 atoms, 90 k-points): from 5 s (bands at 75 k-points) to 8 s (bands at 20 k-points) on 4 vCPUs (Intel Xeon), summing to 29 s.", "Together these used 3.7 vCPU-minutes."]}}